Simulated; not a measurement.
{"formula": "Rh6ZnAl5", "space_group": "Cmmm", "property": "optical response and colour of a metal", "method": {"name": "r²SCAN", "program": "dft", "known_error": "In our tests on 21 metals, its reflectance near 633 nm missed the measured one by 4 percentage points in the median, but by 19 to 28 in copper, TiN and AuAl₂, and in an earlier test by 38 in VN."}, "notes": ["The spectrum is that of independent particles, without local fields or spin–orbit coupling. The free electrons' damping isn't calculated, but taken as 0.1 eV. The transitions between bands are smeared by 0.1 eV, and their lifetimes, which would smooth peaks and dips, are left out.", "A reflectance is a flat surface's at normal incidence, and the colour is that of its mirror reflection in daylight. They and ε are means over polarisations. The film is free-standing and has that mean ε, and the sunlight is AM1.5G. The sphere is far smaller than the wavelength, and a value for a range is a mean over photon energy.", "The lowest plasmon is taken as the first energy at which ε₁ rises through zero with an ε₂ under 2, or under 5 if that zero is sharp. The strongest peak of energy loss can lie far higher. Over 8 eV ε₁ often grazes zero, so the plasmon can be many eV wide, and another zero could have counted. Its energy hasn't been tested against measurement."], "values": {"unscreened_plasma_energy_of_free_electrons_eV": 4.65, "least_unscreened_plasma_energy_over_polarisations_eV": 4.55, "polarisation_of_plasmon_and_onset": "none, as they are those of the mean ε", "lowest_plasmon_eV": 19.67, "interband_onset_eV": null, "reflectance_percent": {"450 nm": 48, "550 nm": 48, "633 nm": 49, "650 nm": 50}, "permittivity_at_633_nm": {"ε1": 1.7, "ε2": 17}, "interband_ε2": {"0.5 eV": 13, "0.75 eV": 15, "1 eV": 21, "1.25 eV": 23, "1.5 eV": 21, "2 eV": 16, "3 eV": 13, "5 eV": 4.6}, "colour_CIELAB": {"L*": 75, "a*": 1, "b*": 0, "C*": 1}, "sunlight_absorbed_by_an_opaque_piece_percent": 47, "daylight_through_a_10_nm_film_percent": 28, "width_of_hyperbolic_range_eV": 0.0, "absorption_of_a_small_sphere_in_water_um2_per_um3": {"400 to 700 nm": 16, "700 to 1350 nm": 6.2}, "mean_interband_ε2_from_800_to_2500_nm": 19}, "structure": {"cell": {"a": 4.209, "b": 12.629, "c": 5.954}, "sites": [["Rh", "4k", 0, 0, 0.2536], ["Rh", "8n", 0, 0.3319, 0.251], ["Zn", "2b", 0.5, 0, 0], ["Al", "2c", 0.5, 0, 0.5], ["Al", "4i", 0, 0.1652, 0], ["Al", "4j", 0, 0.1669, 0.5]], "relaxed_in": "r²SCAN", "starting_structure": "a calculated one from the Alexandria database"}, "ground_state": {"method": "r²SCAN", "program": "dft", "energy_above_hull_meV_per_atom": 0, "magnetic_order": "none"}, "notes_on_the_results": {"notes": ["The free electrons' plasma energy is 4.65 eV (4.8 along a, 4.6 along b and 4.5 along c). The mean ε₁ first rises through zero at 0.90 eV, but with an ε₂ of 21 that is too damped to count as a plasmon. The lowest zero that is sharp, or has little loss, is the plasmon at 19.67 eV.", "Up to 8 eV, the mean ε₂ of the transitions between bands has local peaks of 24 at 1.2 eV and 9.8 at 6.4 eV. It is already over 1 at 0.3 eV, the lowest energy that is looked at, so no onset is given. A clear window, in which it stays under 1 just above the plasmon, is looked for only where the plasmon lies under 5 eV.", "Between 0.5 and 5 eV, a small sphere of it in water absorbs with its most prominent peak at 4.64 eV, where its cross-section for each volume is 62 μm² per μm³ and ε is 0.21 + 5.4i. The sphere's plasmon needs ε₁ near −3.5 and a small ε₂.", "From 2.84 eV to 2.90 eV, ε₁ is negative for one polarisation and positive for another, and that is the widest of several such stretches. But to count as hyperbolic it has to be larger in size than ε₂ in both, and no such range is 0.05 eV wide. Within that stretch it comes nearest at 2.87 eV, where ε is 0.05 + 13i along a, −0.06 + 14i along b and 0.06 + 14i along c."]}, "run_times": {"this_property": ["r²SCAN single point with independent-particle optics (12 atoms, 420 k-points, 210-point k-mesh for the optics, 147 bands, k·p interpolation between the k-points): 2.3 min on 4 vCPUs (AMD EPYC)."]}}